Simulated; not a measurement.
{"formula": "Na2LiCdBr5", "space_group": "Cmc2_1", "property": "relaxed structure and formation energy", "method": {"name": "r²SCAN+rVV10", "program": "dft"}, "notes": ["The hull is built from a list of measured and predicted phases of these elements, in the same method. Most of those were relaxed by a learned potential and then loosely by DFT, which in a few left the potential's cell as it was.", "A label such as Na1 counts that element's sites, in the structure's order.", "The formation energy is relative to bcc Na, bcc Li, hcp Cd and solid Br₂.", "Our list of phases has no other structure of this formula, so none was compared.", "The gap of a halide in r²SCAN+rVV10 is typically 25 to 35% too narrow, by our tests."], "caution": "Some of these results are doubtful; see the notes after them.", "structure": {"cell": {"a": 4.056, "b": 17.202, "c": 13.589}, "sites": [["Na", "4a", 0, 0.086, 0], ["Na", "4a", 0, 0.1232, 0.3368], ["Li", "4a", 0, 0.4387, 0.2232], ["Cd", "4a", 0, 0.2223, 0.6237], ["Br", "4a", 0, 0.0633, 0.6162], ["Br", "4a", 0, 0.2672, 0.9819], ["Br", "4a", 0, 0.2913, 0.2658], ["Br", "4a", 0, 0.3778, 0.6549], ["Br", "4a", 0, 0.5003, 0.386]], "relaxed_in": "r²SCAN+rVV10", "before_relaxation": {"source": "a calculated one from the Alexandria database", "space_group": "Cmc2_1", "cell": {"a": 4.159, "b": 17.599, "c": 14.47}, "sites": [["Na", "4a", 0, 0.0706, 0], ["Na", "4a", 0, 0.0981, 0.2927], ["Li", "4a", 0, 0.4131, 0.2249], ["Cd", "4a", 0, 0.2389, 0.6151], ["Br", "4a", 0, 0.0803, 0.6229], ["Br", "4a", 0, 0.248, 0.9874], ["Br", "4a", 0, 0.268, 0.2549], ["Br", "4a", 0, 0.3961, 0.6425], ["Br", "4a", 0, 0.4923, 0.3721]]}}, "values": {"formation_energy_eV_per_atom": -1.498, "energy_above_hull_meV_per_atom": 37, "cohesive_energy_eV_per_atom": 2.9, "band_gap_eV": 3.53, "gap_is_direct": false, "least_direct_gap_eV": 3.67, "density_g_per_cm3": 3.96, "volume_Å3_per_atom": 26.34, "magnetic_order": "none", "dimensions_of_bonding": 3, "is_polar": true, "nearest_neighbours_Å": {"Li–Br": 2.45, "Cd–Br": 2.71, "Na–Br": 2.95}, "neighbours": {"Na1": "6 Br at 2.95 to 3.13 Å [NaBr₆ octahedron, angles 79 to 117°]", "Na2": "7 Br at 3.00 to 3.40 Å [1 more Br at 3.93 Å]", "Li": "5 Br (4 at 2.45 to 2.60 and 1 at 3.29 Å) [distorted LiBr₅ trigonal bipyramid]", "Cd": "6 Br at 2.71 to 2.81 Å [CdBr₆ octahedron]", "Br1": "2 Li at 2.50 Å, 1 Cd at 2.74 Å and 1 Na at 3.02 Å", "Br2": "2 Cd at 2.80 Å (93° apart) and 3 Na (1 at 3.13 and 2 at 3.40 Å)", "Br3": "1 Li at 2.60 Å, 2 Cd at 2.81 Å and 1 Na at 3.05 Å", "Br4": "1 Cd at 2.71 Å, 4 Na (2 at 2.99 and 2 at 3.20 Å) and 1 Li at 3.29 Å", "Br5": "1 Li at 2.45 Å and 4 Na (2 at 2.95 and 2 at 3.00 Å)"}, "shortest_distances_of_other_pairs_Å": {"Li–Cd": 3.69}, "lowest_mixture_of_other_formulas": [{"formula": "NaBr", "space_group": "Fm-3m", "share_of_atoms": 0.444, "formation_energy_eV_per_atom": -1.8, "structure_is_from": "the Materials Project"}, {"formula": "CdBr2", "space_group": "P6_3mc", "share_of_atoms": 0.333, "formation_energy_eV_per_atom": -1.048, "structure_is_from": "the Materials Project"}, {"formula": "LiBr", "space_group": "Fm-3m", "share_of_atoms": 0.222, "formation_energy_eV_per_atom": -1.736, "structure_is_from": "the Materials Project"}], "energy_above_that_mixture_meV_per_atom": 37}, "notes_on_the_results": {"notes": ["DFT reaches this structure both by itself and after a learned potential has taken the relaxation's first steps. No distortion of lower symmetry was looked for, except any that an order of spins or orbitals brings, so the crystal may be unstable against one.", "The crystal's relaxation moved far from the starting structure.", "Through its 6 Br, Na1 shares edges with 4 Na, 2 Li and 2 Cd, and corners with 6 Na (Na–Br–Na 127 to 167°), 2 Li and 1 Cd. Through its 7 Br, Na2 shares faces with 2 Na, edges with 2 Na, 2 Li and 3 Cd, and corners with 6 Na, 1 Li and 2 Cd. Through its 5 Br, Li shares edges with 4 Na and 2 Cd, and corners with 3 Na, 2 Li (Li–Br–Li 109°) and 1 Cd. Through its 6 Br, Cd shares edges with 5 Na, 2 Li and 2 Cd, and corners with 3 Na and 1 Li.", "No moments survive from a start with parallel spins.", "The band gap is indirect, from the zone-boundary point k = (0, 1, 0) to Γ. The least direct gap lies at Γ. Here k is in the reciprocal axes of the conventional cell."], "on_the_method": {"known_error": "On compounds with a large volume per atom in our tests, it missed measured formation enthalpies by 0.06 eV per atom and volumes by 1.7% on average. Its competing phases and elements may have used any of our builds. Put on one zero, their energies agreed within 0.13 meV per atom in nine of ten, but about one magnetic run in fifty ended in another state."}}, "run_times": {"relaxation_and_ground_state": ["The learned potential PET-MAD, first guess at the structure, which DFT may not use (18 atoms): 19 s on 4 vCPUs (Intel Xeon).", "r²SCAN+rVV10 single point, 2 runs (18 atoms, 20 k-points, spin-polarised): 27 to 30 s each on 4 vCPUs (Intel Xeon).", "r²SCAN+rVV10 single point (18 atoms, 96 k-points): 17 s on 16 vCPUs (Intel Xeon).", "r²SCAN+rVV10 relaxation, 2 runs (18 atoms, 20 k-points): 7 s (2 steps) and 18 s (7 steps) on 16 vCPUs (Intel Xeon).", "r²SCAN+rVV10 relaxation (18 atoms, 12 k-points, 7 steps): 32 s on 4 vCPUs (Intel Xeon).", "r²SCAN+rVV10 single point with band energies, 2 runs (18 atoms, 24 k-points): 11 s (bands at 22 k-points) and 17 s (bands at 52 k-points) on 16 vCPUs (Intel Xeon).", "Together these used 26 vCPU-minutes."]}}